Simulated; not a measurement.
{"formula": "ErPdSb", "space_group": "F-43m", "property": "the elastic constants, and the bulk, shear and Young's moduli", "method": {"name": "small strains, starting from the crystal as relaxed in AM05", "program": "VASP 6.6.1", "run_in": "AM05", "as_run": ["VASP strained the relaxed crystal, in AM05."], "in_general": "The cell is strained slightly along each independent direction, its atoms are relaxed, and the elastic constants are read from the stresses, in the ground state's own method and magnetic order. The moduli are Hill's means for a dense polycrystal at 0 K. They say how a perfect crystal gives at first, and nothing of when it yields or breaks. Our DFT code, VASP or ABINIT gives the forces and stresses, and our own scripts fit the constants to them. Outside our DFT code they also relax the atoms, and they correct VASP's stress for its cutoff.", "caveats": ["Our PAW files hold the 4f electrons of Er in the core, as those of a trivalent ion, so its 4f moments and levels are left out unless a method treats that shell by name."]}, "notes": ["VASP strained the relaxed crystal, in AM05."], "structure": {"cell": {"a": 6.46}, "sites": [["Er", "4a", 0, 0, 0], ["Pd", "4c", 0.25, 0.25, 0.25], ["Sb", "4b", 0.5, 0.5, 0.5]], "relaxed_in": "AM05", "starting_structure": "a calculated one from the Materials Project"}, "values": {"bulk_modulus_in_GPa": 103, "shear_modulus_in_GPa": 51, "Young's_modulus_in_GPa": 132}, "notes_on_the_results": {"notes": ["Elastic constants in GPa (atoms relaxed under strains of about 1%): C₁₁ = 164, C₁₂ = 72.2, C₄₄ = 54.9.", "A polycrystal, by Hill's mean: bulk modulus 103 GPa, shear modulus 51.1 GPa, Young's modulus 132 GPa, Poisson's ratio 0.29."]}, "run_times": {"this_calculation": ["The learned potential PET-OMat, finite-difference Hessian to precondition DFT's relaxation, 2 runs (3 atoms): 16 to 17 s each on 4 vCPUs (AMD EPYC).", "VASP, AM05 relaxation in a fixed cell for the elastic constants, 2 runs (3 atoms, 16×16×16 k-mesh, 3 steps): 4.1 to 4.6 min each on 16 vCPUs (AMD EPYC).", "Together these used 2.4 vCPU-hours."]}}